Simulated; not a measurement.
{"formula": "Ni2B", "space_group": "I4/mcm", "property": "plasma frequency and Fermi velocity", "method": {"name": "r²SCAN", "program": "The DFT code and BoltzTraP2 26.3.1", "known_error": "In our tests on 28 metals, its plasma frequencies missed the measured ones by 13% in the median and were mostly too high, most of all in the magnets Fe and FeSn, at 1.7 and 2.6 times the measured."}, "notes": ["BoltzTraP2 interpolated the bands from 349 irreducible k-points. The sums over the Fermi surface are at 300 K, without spin–orbit coupling. The plasma frequency is Drude's, unscreened. All electrons are taken to have one mean free path λ, which isn't calculated. Correlations that make electrons heavier are left out."], "caution": "The crystal's structure or ground state is in some doubt; see the notes after the results.", "values": {"plasma_frequency_eV": 5.08, "rms_fermi_velocity_1e5_m_per_s": 3.85, "resistivity_times_mean_free_path_1e-16_ohm_m2": 7.77, "lowest_plasma_frequency_eV": 4.69, "highest_plasma_frequency_eV": 5.79, "resistivity_times_mean_free_path_along_best_axis_1e-16_ohm_m2": 5.82, "resistivity_times_mean_free_path_along_worst_axis_1e-16_ohm_m2": 9.33}, "structure": {"cell": {"a": 4.927, "c": 4.215}, "sites": [["Ni", "8h", 0.169, 0.669, 0], ["B", "4a", 0, 0, 0.25]], "relaxed_in": "r²SCAN", "starting_structure": "a measured one from the Crystallography Open Database"}, "ground_state": {"method": "r²SCAN", "program": "dft", "energy_above_hull_meV_per_atom": 0, "magnetic_order": "none"}, "notes_on_the_results": {"notes": ["The plasma frequency is 4.69 eV in the ab plane and 5.79 along c, with a root mean square of 5.08.", "The resistivity times λ is 9.33 × 10⁻¹⁶ Ω m² in the ab plane and 5.82 along c, with a harmonic mean of 7.77.", "The remaining notes are on the crystal's structure and ground state.", "Learned potentials relaxed some other structures of this formula and put them higher, and DFT didn't calculate them, so one may still be lower."]}, "run_times": {"this_property": ["r²SCAN single point with band energies, 3 runs (6 atoms, 864 k-points): from 13 s (bands at 138 k-points) to 24 s (bands at 349 k-points) on 4 vCPUs, summing to 53 s.", "BoltzTraP2, band interpolation and Boltzmann transport, 2 runs (6 atoms, 4 bands): 6 s (138 irreducible k-points) and 7 s (349 irreducible k-points) on 4 vCPUs (Intel Xeon).", "Together these used 4.4 vCPU-minutes."]}}